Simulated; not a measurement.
{"formula": "Bi2Mo2O9", "space_group": "P2_1/c", "property": "the electronic and static permittivities, Born charges and optical vibrations at Γ", "method": {"name": "the dielectric response, starting from the crystal as relaxed in B3LYP", "program": "our DFT code", "run_in": "B3LYP", "by_quantity": ["birefringence: B3LYP, of the electrons alone, at long wavelengths; in size", "refractive index: B3LYP, of the electrons alone, at long wavelengths"], "in_general": "Perturbation theory gives the electronic permittivity and, except in most magnets, the Born charges. Where it can't take the ground state's functional, another stands in. Harmonic vibrations give the ions' part. Against measurements, r²SCAN's electronic permittivity was typically 5% off (HSE06's 2%), at worst 31% high or 66% low, and the top frequency 3%. Across 120 crystals, r²SCAN's static permittivity was typically 4% off below 20, and 21% above. Our DFT code gives the electrons' response and force constants. A repeat uses VASP. Our own scripts take slopes where runs give only forces or Berry phases, impose symmetry and sum rules, find the modes, and apply Gonze and Lee's formulas.", "caveats": ["Those differ slightly, which adds to the error of any difference between the runs, and can by itself fail a check."]}, "caution": "Some of these results are doubtful; see the notes after them.", "values": {"electronic_permittivity": 4.39, "static_permittivity": null, "refractive_index": 2.094, "birefringence": 0.026, "lowest_optical_vibration_at_Γ_in_cm⁻¹": null, "highest_vibration_at_Γ_without_the_longitudinal_shift_in_cm⁻¹": null, "highest_vibration_at_Γ_with_the_longitudinal_shift_in_cm⁻¹": null}, "structure": {"cell": {"a": 12.126, "b": 11.031, "c": 17.246, "beta": 134.66}, "sites": [["Bi", "4e", 0.0042, 0.1262, 0.2414], ["Bi", "4e", 0.343, 0.6126, 0.2535], ["Bi", "4e", 0.3407, 0.6281, 0.608], ["Bi", "4e", 0.3665, 0.1194, 0.6004], ["Mo", "4e", 0.0034, 0.6276, 0.9209], ["Mo", "4e", 0.0118, 0.6263, 0.5925], ["Mo", "4e", 0.3256, 0.6216, 0.9185], ["Mo", "4e", 0.3398, 0.1325, 0.9244], ["O", "4e", 0.0732, 0.2463, 0.6743], ["O", "4e", 0.072, 0.5103, 0.8958], ["O", "4e", 0.079, 0.0037, 0.9007], ["O", "4e", 0.0971, 0.7385, 0.6945], ["O", "4e", 0.1329, 0.1983, 0.0301], ["O", "4e", 0.1497, 0.0636, 0.6001], ["O", "4e", 0.1618, 0.5685, 0.6042], ["O", "4e", 0.1683, 0.6827, 0.0566], ["O", "4e", 0.2086, 0.511, 0.8161], ["O", "4e", 0.2163, 0.2531, 0.8942], ["O", "4e", 0.2183, 0.7436, 0.9051], ["O", "4e", 0.2332, 0.0114, 0.8318], ["O", "4e", 0.4203, 0.5499, 0.0435], ["O", "4e", 0.4418, 0.0779, 0.0599], ["O", "4e", 0.455, 0.679, 0.9101], ["O", "4e", 0.4617, 0.1801, 0.9107], ["O", "4e", 0.459, 0.7362, 0.7547], ["O", "4e", 0.4749, 0.0118, 0.747]], "relaxed_in": "B3LYP", "starting_structure": "a measured one from the Crystallography Open Database"}, "notes_on_the_results": {"notes": ["Our DFT code calculated the response to a field by perturbation theory in B3LYP, for the relaxed crystal. The field's k-mesh was a little too coarse. So the response is corrected by two thirds of the change that r²SCAN shows from that mesh to a converged one, since HSE06's electronic permittivity changed by about that share in our tests. Uncorrected, its mean is 4.32.", "Electronic permittivity ε∞, with the ions held: 4.44 along b, and from 4.33 to 4.39 in the plane of a and c, with a mean of 4.39. Well below the gap and above the vibrations, the mean gives a refractive index of 2.094, and the birefringence is 0.026.", "Born charges in e, as means over directions, with their range over an element's sites: Bi +4.72 to +5.96, Mo +4.77 to +5.17, O −2.59 to −1.58.", "The run for the vibrations at Γ was stopped at our time limit, so neither they nor the static permittivity are given."], "on_the_method": {"caveats": ["Our DFT code calculated the response to a field by perturbation theory in B3LYP, for the relaxed crystal. The field's k-mesh was a little too coarse. So the response is corrected by two thirds of the change that r²SCAN shows from that mesh to a converged one, since HSE06's electronic permittivity changed by about that share in our tests."]}}, "run_times": {"this_calculation": ["Our DFT code, B3LYP DFPT Γ-point phonons with their ground state, unfinished (104 atoms, 2 k-points): 20 h on 32 vCPUs (AMD EPYC).", "Our DFT code, B3LYP single point (104 atoms, 2 k-points): 72 s on 16 vCPUs (AMD EPYC).", "Our DFT code, B3LYP DFPT permittivity and Born charges with their ground state (104 atoms, 2 k-points): 2.5 h on 32 vCPUs (Intel Xeon).", "Our DFT code, r²SCAN DFPT permittivity and Born charges with their ground state (104 atoms, 2 k-points): 15 min on 16 vCPUs (AMD EPYC).", "Our DFT code, r²SCAN DFPT permittivity and Born charges with their ground state (104 atoms, 8 k-points, further k-points of its own for the field's response): 2.9 min on 16 vCPUs (AMD EPYC).", "Together these used 726 vCPU-hours."]}}